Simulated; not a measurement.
{"formula": "Mg3Sb2", "space_group": "P-3m1", "property": "band gap", "method": {"name": "HSE06, without phonons or spin–orbit coupling, but for the values that name the coupling", "program": "dft"}, "notes": ["HSE06's band edges were sought on its k-mesh, at points where the ground state's bands lie at or near their edges, and where its own levels pointed to a narrower gap. So a place that symmetry doesn't fix is usually taken from those bands, and is only rough.", "The change that spin–orbit coupling makes to the gap is from HSE06 made self-consistent with it.", "In our tests on 16 gaps under 4 eV, HSE06 with the coupling was 0.2 eV narrower than measured on average, and it can be 1 eV narrower in an ionic crystal.", "Coordinates of k are in the reciprocal axes of the conventional cell.", "The remaining notes are on the crystal's structure and ground state.", "A real form can lie above another if it is made at high pressure or temperature. DFT can also misrank two forms, as r²SCAN puts rutile above anatase, and hcp Co above bcc."], "caution": "The crystal's structure or ground state is in some doubt; see the notes after the results.", "structure": {"cell": {"a": 4.554, "c": 7.216}, "sites": [["Mg", "1a", 0, 0, 0], ["Mg", "2d", "1/3", "2/3", 0.3666], ["Sb", "2d", "1/3", "2/3", 0.7721]], "relaxed_in": "r²SCAN+rVV10", "starting_structure": "a measured one from the Crystallography Open Database"}, "values": {"band_gap_eV": 0.62, "gap_type": "indirect", "valence_top_at": "Γ", "conduction_bottom_at": "near k = (0.44, 0, 0.33)", "least_direct_gap_eV": 1.82, "least_direct_gap_at": "Γ", "band_gap_with_spin_orbit_eV": 0.49, "least_direct_gap_with_spin_orbit_eV": 1.7}, "measured": ["Measured: band gap 0.82 eV (hexagonal).", "Measured: band gap 0.82 eV (α, 298 K).", "Measured: band gap 0.8 eV."], "ground_state": {"method": "r²SCAN+rVV10", "program": "dft", "energy_above_hull_meV_per_atom": 7, "band_gap_eV": 0.56, "band_gap_with_spin_orbit_eV": 0.44, "magnetic_order": "none"}, "notes_on_the_results": {"notes": ["The remaining notes are on the crystal's structure and ground state.", "The crystal lies 7 meV per atom above another structure of this formula, one from the Materials Project in space group Ia-3."], "on_the_method": {"known_error": "In our tests on 27 semiconductors to which it gave under 1 eV, HSE06 missed the measured gap by 0.2 eV on average."}}, "run_times": {"this_property": ["HSE06 single point with band energies, 2 runs (5 atoms): 6 s (36 k-points, bands at 1 k-point) and 30 s (144 k-points, bands at 2 k-points) on 16 vCPUs (AMD EPYC).", "HSE06+SOC single point with band energies (5 atoms, 36 k-points, bands at 1 k-point): 64 s on 16 vCPUs (AMD EPYC).", "Together these used 27 vCPU-minutes."]}}